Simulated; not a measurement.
{"formula": "Mg4PdAu5", "space_group": "P4/mmm", "property": "electric field gradients and quadrupole couplings", "method": {"name": "r²SCAN", "program": "our DFT code", "known_error": "These runs use's own PAW data, which differ from the ground state's."}, "notes": ["The gradients are for atoms at rest. Vzz is the tensor's principal value of largest size. A coupling is the size of eQVzz/h, for the isotope's tabulated quadrupole moment Q (Stone, IAEA, INDC(NDS)-0833, 2021). A site's number counts its element's sites in the structure's order.", "Spin–orbit coupling is left out, which can move the gradients at and beside Au. In our tests it moved some heavy elements' by next to nothing, and Bi's in Bi₂Se₃ by over half."], "caution": "Some of these results are doubtful; see the notes after them.", "structure": {"cell": {"a": 3.344, "c": 15.4}, "sites": [["Mg", "2g", 0, 0, 0.1906], ["Mg", "2g", 0, 0, 0.3976], ["Pd", "1a", 0, 0, 0], ["Au", "1d", 0.5, 0.5, 0.5], ["Au", "2h", 0.5, 0.5, 0.0982], ["Au", "2h", 0.5, 0.5, 0.2956]], "relaxed_in": "r²SCAN", "starting_structure": "a calculated one from the Alexandria database"}, "values": {"sites": {"Mg1": {"Vzz_1e21_V_per_m2": -0.03}, "Mg2": {"Vzz_1e21_V_per_m2": -0.07, "asymmetry": 0.0, "isotope": "25Mg", "quadrupole_coupling_size_MHz": 0.317, "highest_NQR_line_MHz": 0.095}, "Pd": {"Vzz_1e21_V_per_m2": 3.56, "asymmetry": 0.0, "isotope": "105Pd", "quadrupole_coupling_size_MHz": 56.8, "highest_NQR_line_MHz": 17.0}, "Au1": {"Vzz_1e21_V_per_m2": -5.13, "asymmetry": 0.0, "Vzz_axis": "along c (towards a neighbouring Au)", "isotope": "197Au", "quadrupole_coupling_size_MHz": 67.8, "highest_NQR_line_MHz": 33.9}, "Au2": {"Vzz_1e21_V_per_m2": -4.6, "asymmetry": 0.0, "Vzz_axis": "along c (towards a neighbouring Au)", "isotope": "197Au", "quadrupole_coupling_size_MHz": 60.8, "highest_NQR_line_MHz": 30.4}, "Au3": {"Vzz_1e21_V_per_m2": -8.38, "asymmetry": 0.0, "Vzz_axis": "along c (towards a neighbouring Au)", "isotope": "197Au", "quadrupole_coupling_size_MHz": 111, "highest_NQR_line_MHz": 55.4}}}, "ground_state": {"method": "r²SCAN", "program": "our DFT code", "energy_above_hull_meV_per_atom": 54, "magnetic_order": "none"}, "notes_on_the_results": {"notes": ["By Löwdin's projections in our DFT code, Au1's d orbitals hold 9.83 electrons, and dxy + dx²−y² − (dxz + dyz)/2 − dz² is +0.01, with z along the axis of Vzz; Au2's d orbitals hold 9.81 electrons, and dxy + dx²−y² − (dxz + dyz)/2 − dz² is +0.01, with z along the axis of Vzz; Au3's d orbitals hold 9.83 electrons, and dxy + dx²−y² − (dxz + dyz)/2 − dz² is +0.01, with z along the axis of Vzz. These counts move charge from anions to cations, so they compare only between sites with like neighbours, and to about 0.03 electron. A positive imbalance makes Vzz more positive, but uneven p orbitals, which aren't counted, often outweigh it.", "The gradient at Pd is what is left of large parts that cancel. In our repeats of gradients over 0.3 × 10²¹ V/m² that passed our other checks, our DFT code's and VASP's sizes differed by over a quarter at 3 of 36 sites of Pd.", "The gradient at Au1, Au2 and Au3 is less sure than the known error says. Those of linear gold(I) were 11 to 38% too small, and those of square-planar gold(III) up to 1.9 mm/s off, most of all where the measured one is near zero.", "At Mg1, Mg2 and Pd, a coarser mesh of k-points may change the gradient by up to a quarter, or by 0.04 × 10²¹ V/m² where it is small.", "At Mg1 the asymmetry comes out as 0.00, and 25Mg's coupling and highest NQR line as 0.134 and 0.04 MHz. Only Vzz is given as a value, and it shows only that the gradient is near zero, since in a metal so small a one may be mostly the k-mesh's noise.", "The remaining notes are on the crystal's structure and ground state.", "Another structure of this formula, one from Alexandria in space group C2/m, lies 23 meV per atom below the crystal."]}, "run_times": {"this_property": ["Our DFT code, r²SCAN single point with electric field gradients (10 atoms, 2,312 k-points): 1.8 min on 4 vCPUs (Intel Xeon).", "Our DFT code, r²SCAN single point with electric field gradients on a coarser k-mesh as a check (10 atoms, 1,176 k-points): 47 s on 4 vCPUs (Intel Xeon).", "Our DFT code, r²SCAN single point (10 atoms, 512 k-points): 15 s on 4 vCPUs (AMD EPYC).", "Together these used 11 vCPU-minutes."]}}